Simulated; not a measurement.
{"material": "amorphous Al₀.₆Sr₀.₄O₁.₃ on Ge", "family": "amorphous insulators on silicon, germanium and other cubic channels", "design": {"channel": "Ge", "host": "Al", "guest": "Sr", "share": 0.4, "nitrogen": 0}, "what": "one cell of amorphous Al₀.₆Sr₀.₄O₁.₃", "formula": "Al30Sr20O65", "method": "Quenched from the melt with the learned potential PET-MAD, which also gave the vibrations, and relaxed with its cell in r²SCAN (our DFT code). The gap with vibrations is from one snapshot, so its difference from the gap at rest is noisy. A gap is at Γ. It passes over one filled level for every 20 anions, and up to as many empty ones that are spread over fewer than ten atoms. Our DFT code is version 0.2.0, and VASP is version 6.6.1, in our patched build r10. PET-MAD gives forces in two ways, as the gradient of its energy and by a quicker direct prediction, which needn't agree with it. This cell was quenched with the gradient, and the glasses in the method's own check against measurements with the direct forces. The optical permittivity is from r²SCAN in VASP.", "check_against_measurements": {"summary": "This method failed its check, against internal photoemission from one group on 12 channels and photoemission from seven groups on silicon. Between channels, a change in the insulator's conduction edge over the channel's valence edge was 0.68 eV off (root mean square), where 0.5 was allowed and predicting no change gives 0.70. A change of insulator was 0.69 eV off for electrons, against 0.64, and 0.87 for holes, against 0.92. Without silica, both were about twice as far off as predicting no change. Against internal photoemission, the conduction edges of insulators other than silica lay 0.5 eV too low on silicon, on average, and 0.5 eV too high on germanium. Barriers for holes were 0.7 eV too high on average, and Al₂O₃'s and HfO₂'s on silicon 0.9 to 2.3 eV too high. Nine of the alloy channels weren't compared, SiGe among them. The channel's gap, which the barrier for electrons subtracts, is unchecked, as are the density, the permittivity and the bonds.", "properties": {}}, "caveats": ["By our own rule, a cell is partly crystallised if its cations' strongest Bragg peak is over half a perfect crystal's. Glassy ones have 0.15 to 0.4 of it, and some lie between.", "The hybrid's gaps of these glasses can miss those of real films by about 2 eV either way. Silica's is 9.9 eV against a measured 8.9 (Afanas'ev and Stesmans, 2000)."], "quench_ps": 13.8, "partly_crystallised": false, "density_g_cm3": 3.469, "optical_permittivity_zz": 2.723, "gap_ev": {"r2scan": 3.865, "hse06": 4.872, "dielectric_dependent_pbe0": 6.691, "dielectric_dependent_pbe0_with_vibrations": 6.569}, "cations": {"Al": {"anions_around": 4.033, "median_bond_angstrom": 1.761}, "Sr": {"anions_around": 6.25, "median_bond_angstrom": 2.587}}, "largest_force_left_ev_angstrom": 0.021, "structure_from_learned_potential": {"lattice_angstrom": [[11.989, 0.0, 0.0], [0.0, 11.989, 0.0], [0.0, 0.0, 11.989]], "sites_fractional": [["O", 0.4942, 0.8761, 0.5794], ["O", 0.7208, 0.0389, 0.7717], ["Sr", 0.4298, 0.6785, 0.9213], ["O", 0.7435, 0.2824, 0.8819], ["Al", 0.9195, 0.7901, 0.7643], ["Al", 0.7489, 0.8226, 0.972], ["Al", 0.0825, 0.0755, 0.0921], ["Al", 0.4166, 0.611, 0.1805], ["O", 0.3773, 0.0185, 0.4305], ["Sr", 0.1695, 0.691, 0.6862], ["O", 0.4771, 0.9914, 0.7906], ["Al", 0.1779, 0.4841, 0.8669], ["Sr", 0.268, 0.3422, 0.1615], ["O", 0.7021, 0.5018, 0.3815], ["Al", 0.9531, 0.504, 0.7165], ["Sr", 0.8801, 0.8709, 0.2686], ["Al", 0.4974, 0.4117, 0.0248], ["O", 0.9232, 0.5362, 0.3324], ["O", 0.052, 0.8579, 0.7677], ["Al", 0.1955, 0.1185, 0.8648], ["O", 0.0213, 0.1885, 0.4234], ["Al", 0.8465, 0.1299, 0.1822], ["O", 0.4, 0.0182, 0.1683], ["Al", 0.4238, 0.7554, 0.6297], ["O", 0.4608, 0.8067, 0.358], ["O", 0.2332, 0.0001, 0.7768], ["Al", 0.67, 0.2325, 0.9974], ["Sr", 0.2271, 0.9963, 0.3026], ["O", 0.9687, 0.4635, 0.573], ["O", 0.6735, 0.2317, 0.4028], ["O", 0.8393, 0.0518, 0.5139], ["O", 0.1899, 0.8786, 0.5811], ["O", 0.9465, 0.0334, 0.1227], ["Al", 0.6006, 0.0295, 0.8596], ["O", 0.6614, 0.3304, 0.6431], ["O", 0.6909, 0.6868, 0.9578], ["O", 0.3161, 0.106, 0.9518], ["O", 0.8231, 0.4527, 0.7602], ["O", 0.8754, 0.8395, 0.9008], ["Al", 0.424, 0.2028, 0.909], ["Sr", 0.8759, 0.0823, 0.9063], ["Al", 0.3548, 0.9175, 0.824], ["Sr", 0.8716, 0.6678, 0.531], ["Sr", 0.1085, 0.5269, 0.4179], ["O", 0.4138, 0.2452, 0.7686], ["O", 0.3711, 0.6085, 0.3173], ["O", 0.1916, 0.6346, 0.8918], ["O", 0.5339, 0.4964, 0.9128], ["Al", 0.4866, 0.9226, 0.4419], ["O", 0.2974, 0.453, 0.7858], ["Sr", 0.3907, 0.08, 0.6225], ["Al", 0.986, 0.0571, 0.4863], ["Sr", 0.9786, 0.4801, 0.1483], ["O", 0.772, 0.7233, 0.3567], ["O", 0.4002, 0.3071, 0.0038], ["O", 0.4799, 0.447, 0.4992], ["O", 0.3695, 0.3122, 0.3347], ["O", 0.1667, 0.4582, 0.0156], ["Al", 0.2929, 0.3196, 0.7269], ["Al", 0.1224, 0.9536, 0.6824], ["O", 0.54, 0.6886, 0.1463], ["Sr", 0.0565, 0.2727, 0.6318], ["O", 0.468, 0.2247, 0.5168], ["Al", 0.7754, 0.0927, 0.6449], ["O", 0.1005, 0.3798, 0.2808], ["O", 0.6499, 0.1043, 0.5701], ["O", 0.8251, 0.8178, 0.6596], ["O", 0.5355, 0.6659, 0.665], ["Sr", 0.7336, 0.4906, 0.9399], ["O", 0.7577, 0.1429, 0.0672], ["O", 0.7933, 0.0546, 0.2941], ["O", 0.3143, 0.6497, 0.0862], ["Al", 0.7162, 0.0792, 0.4194], ["Al", 0.12, 0.8279, 0.4631], ["O", 0.0646, 0.4435, 0.7864], ["O", 0.215, 0.8021, 0.3546], ["Al", 0.383, 0.34, 0.4788], ["O", 0.3535, 0.7892, 0.7539], ["O", 0.0481, 0.0624, 0.6215], ["O", 0.7452, 0.8144, 0.1207], ["Sr", 0.5689, 0.3939, 0.2888], ["Al", 0.6806, 0.6792, 0.1073], ["Al", 0.79, 0.5892, 0.3032], ["Sr", 0.5529, 0.6241, 0.4519], ["Al", 0.3365, 0.7311, 0.3875], ["Al", 0.0445, 0.2454, 0.2867], ["Al", 0.6082, 0.2429, 0.5398], ["O", 0.2721, 0.329, 0.5799], ["O", 0.3487, 0.8784, 0.9632], ["O", 0.6222, 0.346, 0.0741], ["Sr", 0.5615, 0.8928, 0.1909], ["Al", 0.1854, 0.6044, 0.04], ["O", 0.5608, 0.1486, 0.937], ["O", 0.6022, 0.9895, 0.3794], ["Al", 0.3195, 0.9903, 0.0525], ["O", 0.1881, 0.2317, 0.7783], ["O", 0.1796, 0.9651, 0.0961], ["O", 0.0346, 0.9398, 0.4094], ["O", 0.3389, 0.692, 0.5307], ["O", 0.764, 0.5699, 0.1558], ["Al", 0.7702, 0.3174, 0.7418], ["Sr", 0.5069, 0.463, 0.7059], ["O", 0.9572, 0.6495, 0.7375], ["O", 0.0769, 0.1042, 0.9467], ["O", 0.1323, 0.1652, 0.1971], ["Sr", 0.0862, 0.8197, 0.9736], ["O", 0.6425, 0.9142, 0.9364], ["O", 0.4479, 0.4729, 0.1473], ["Sr", 0.8459, 0.3625, 0.4277], ["Sr", 0.6445, 0.8376, 0.7135], ["Sr", 0.4737, 0.1439, 0.3155], ["O", 0.8563, 0.2092, 0.6893], ["O", 0.0603, 0.7032, 0.5032], ["O", 0.0653, 0.6601, 0.0965], ["O", 0.9093, 0.2572, 0.2255]]}, "structure_after_r2scan": {"lattice_angstrom": [[11.944, -0.228, 0.192], [-0.228, 12.362, 0.029], [0.192, 0.029, 11.682]], "sites_fractional": [["O", 0.4933, 0.8797, 0.5746], ["O", 0.7251, 0.0408, 0.7755], ["Sr", 0.4409, 0.6675, 0.8961], ["O", 0.7315, 0.3021, 0.8725], ["Al", 0.9231, 0.7798, 0.7736], ["Al", 0.7364, 0.817, 0.9797], ["Al", 0.0807, 0.0736, 0.0956], ["Al", 0.4108, 0.6034, 0.1844], ["O", 0.3783, 0.0249, 0.4328], ["Sr", 0.1684, 0.6986, 0.6831], ["O", 0.4828, 0.9844, 0.7972], ["Al", 0.1884, 0.4768, 0.8611], ["Sr", 0.2677, 0.3374, 0.162], ["O", 0.7074, 0.4989, 0.388], ["Al", 0.9645, 0.5046, 0.7186], ["Sr", 0.862, 0.8792, 0.2825], ["Al", 0.4976, 0.4099, 0.0234], ["O", 0.9283, 0.536, 0.3263], ["O", 0.0537, 0.8556, 0.7806], ["Al", 0.1996, 0.114, 0.8619], ["O", 0.0229, 0.1787, 0.4287], ["Al", 0.8467, 0.1352, 0.1793], ["O", 0.3996, 0.0173, 0.1685], ["Al", 0.4226, 0.7601, 0.6256], ["O", 0.4493, 0.813, 0.3519], ["O", 0.2386, 0.0015, 0.7708], ["Al", 0.6737, 0.2388, 0.9931], ["Sr", 0.22, 0.0078, 0.3167], ["O", 0.9831, 0.4671, 0.5717], ["O", 0.6814, 0.2305, 0.3981], ["O", 0.8284, 0.0489, 0.5196], ["O", 0.1788, 0.8825, 0.5777], ["O", 0.9407, 0.0352, 0.1236], ["Al", 0.6026, 0.0274, 0.8694], ["O", 0.6647, 0.3452, 0.6292], ["O", 0.6643, 0.689, 0.9716], ["O", 0.3161, 0.1044, 0.954], ["O", 0.8251, 0.464, 0.7514], ["O", 0.8662, 0.8289, 0.9081], ["Al", 0.4284, 0.1996, 0.9122], ["Sr", 0.8817, 0.0451, 0.915], ["Al", 0.352, 0.9163, 0.8234], ["Sr", 0.8673, 0.6507, 0.5396], ["Sr", 0.1164, 0.5405, 0.4054], ["O", 0.4172, 0.237, 0.768], ["O", 0.3328, 0.6142, 0.312], ["O", 0.2094, 0.6222, 0.8805], ["O", 0.5353, 0.4924, 0.9061], ["Al", 0.478, 0.9263, 0.4359], ["O", 0.3085, 0.4404, 0.7819], ["Sr", 0.413, 0.0841, 0.6248], ["Al", 0.9785, 0.0531, 0.4959], ["Sr", 0.9892, 0.4711, 0.1436], ["O", 0.7709, 0.7129, 0.3628], ["O", 0.4032, 0.3027, 0.0049], ["O", 0.4695, 0.4578, 0.481], ["O", 0.3738, 0.3033, 0.3261], ["O", 0.1775, 0.4555, 0.0152], ["Al", 0.2998, 0.3099, 0.7261], ["Al", 0.1187, 0.9534, 0.687], ["O", 0.5448, 0.6712, 0.1942], ["Sr", 0.0624, 0.2749, 0.6296], ["O", 0.4737, 0.2376, 0.5118], ["Al", 0.7702, 0.108, 0.6479], ["O", 0.1003, 0.3754, 0.2902], ["O", 0.6415, 0.1148, 0.5777], ["O", 0.8321, 0.7999, 0.6649], ["O", 0.5312, 0.6747, 0.6636], ["Sr", 0.7323, 0.5008, 0.9372], ["O", 0.7659, 0.1546, 0.0582], ["O", 0.7906, 0.0594, 0.2929], ["O", 0.3334, 0.648, 0.072], ["Al", 0.7124, 0.0836, 0.4191], ["Al", 0.1066, 0.8301, 0.4618], ["O", 0.0684, 0.4393, 0.789], ["O", 0.2071, 0.8136, 0.3511], ["Al", 0.3832, 0.3404, 0.4706], ["O", 0.3495, 0.793, 0.7522], ["O", 0.0362, 0.0564, 0.6352], ["O", 0.7379, 0.8096, 0.1316], ["Sr", 0.5751, 0.3961, 0.2859], ["Al", 0.676, 0.6753, 0.1254], ["Al", 0.7965, 0.5855, 0.3038], ["Sr", 0.5526, 0.6337, 0.4309], ["Al", 0.3222, 0.7383, 0.3824], ["Al", 0.0446, 0.2426, 0.2916], ["Al", 0.6132, 0.2489, 0.5351], ["O", 0.2749, 0.3205, 0.5779], ["O", 0.3284, 0.8811, 0.966], ["O", 0.6207, 0.3462, 0.0745], ["Sr", 0.5484, 0.8877, 0.1798], ["Al", 0.202, 0.5982, 0.0327], ["O", 0.5635, 0.1474, 0.9406], ["O", 0.5999, 0.992, 0.3771], ["Al", 0.3129, 0.9923, 0.0566], ["O", 0.1885, 0.2281, 0.7808], ["O", 0.1733, 0.9678, 0.1101], ["O", 0.0218, 0.9391, 0.4151], ["O", 0.332, 0.7003, 0.5289], ["O", 0.7652, 0.5704, 0.1544], ["Al", 0.7692, 0.3326, 0.7318], ["Sr", 0.5092, 0.4678, 0.6905], ["O", 0.9676, 0.6454, 0.7502], ["O", 0.0791, 0.0912, 0.9455], ["O", 0.1311, 0.1669, 0.1968], ["Sr", 0.1062, 0.8136, 0.9879], ["O", 0.645, 0.9203, 0.9531], ["O", 0.445, 0.4711, 0.1488], ["Sr", 0.8525, 0.3677, 0.4297], ["Sr", 0.6538, 0.8529, 0.6915], ["Sr", 0.4793, 0.1456, 0.3061], ["O", 0.8496, 0.2281, 0.6711], ["O", 0.0536, 0.7038, 0.5017], ["O", 0.0833, 0.6491, 0.0959], ["O", 0.913, 0.2564, 0.2272]]}, "run_times": ["r²SCAN and HSE06 on the channel's crystal in our DFT code (8 atoms): 44 s on 16 vCPUs (Intel Xeon).", "melt and quench of the insulator on the channel with PET-MAD, 10 runs (242 atoms): 986 to 2,566 s each on 16 vCPUs (AMD EPYC).", "r²SCAN relaxation of the stack in our DFT code, 10 runs (242 atoms): 253 to 791 s each on 16 vCPUs (AMD EPYC, Intel Xeon).", "melt, quench and vibrations of the glass with PET-MAD, on its energy's gradient, 6 runs (115 atoms): 4,241 to 4,320 s each on 4 vCPUs (AMD EPYC).", "r²SCAN relaxation of the glass in our DFT code, 6 runs (115 atoms): 135 to 462 s each on 16 vCPUs (AMD EPYC, Intel Xeon).", "levels of the glass in our DFT code, once with HSE06 and twice with dielectric-dependent PBE0, 6 runs (115 atoms): 207 to 743 s each on 16 vCPUs (AMD EPYC, Intel Xeon)."]}